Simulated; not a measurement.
{"material": "amorphous SiO₂/largely crystalline HfO₂ with an oxide layer of 50% Dy and 50% Ge", "family": "dipole layers between amorphous silica and largely crystalline hafnia", "design": {"dopant": "Ge", "codopant": "Dy", "share": 50}, "added_cations_1e14_per_cm2": {"Dy": 3.63, "Ge": 3.63}, "method": "Learned potentials made this structure. NEP89 quenched the two films, and PET-MAD relaxed them, and then, with every mass set to 25 u, melted the middle of the stack at 5000 K, held it at 3200 K for 4.5 ps, cooled it to 1400 K in 9 ps and then to 100 K, and relaxed it. r²SCAN in our DFT code at 500 eV (PAW, Γ point, dipole correction) then relaxed it for up to 12 steps, towards 0.12 eV/Å. Atoms tagged 0 stayed where the potentials put them, and those tagged 2 moved as one body. The undoped stacks' and crystalline oxides' values were calculated beforehand in our DFT code, with the same PAW files. A threshold shift is the vacuum step of a blank, which is the same stack with a layer of HfO₂, less this stack's. The learned potential is poor for open 4f shells, so it melted Y in place of Dy, and only the DFT relaxation tells the two apart. There Dy is trivalent, with its 4f electrons held in the core, so their levels are left out of the gap.", "check_against_measurements": "This method missed its check: for six elements, differences between mean shifts were 0.32 V off, where 0.25 was allowed and predicting no change gives 0.44. That supports a large change's direction, and not its size. The other quantities are unchecked. Measured with Dy alone, in other stacks: about −0.25 V from a 1 nm cap, of which an unknown share reached the interface (Van Elshocht et al., Journal of Vacuum Science and Technology B 27, 209, 2009). No measured shift was compared for Ge.", "limits": "There is no silicon channel, gate metal or fixed charge, and the layer was put at the interface by hand. The potentials have no explicit long-range electrostatics. PET-MAD's energies favour large dipoles more than r²SCAN's do, so it probably exaggerates differences between layers. The slab's free faces can set its gap. The melt's height is fixed by an assumed volume for each oxide, which the added thickness mostly repeats.", "note": "This is one small glass. Its step scatters from glass to glass by 0.6 to 1.2 V, depending on the layer, so only the mean of many is a prediction. A state's shares are as our DFT code divides it among the atoms, and another division would give other shares.", "caution": "Some of these results are doubtful; see the notes after them.", "zero_of_the_shifts": "The blank only adds HfO₂ to HfO₂, which should shift nothing, yet its vacuum step lies 0.26 ± 0.05 V from that of the stack with no layer, for an unknown cause. So the zero of these shifts is unsure by about that much, and those from the blank were mostly more negative than the measured ones. This layer's mean shift is negative from the blank and positive from the stack with no layer, so the calculation doesn't show which way it moves a threshold.", "threshold_shift_of_all_cells_V": {"mean": -0.188, "standard_error": 0.068, "cells": 127, "mean_from_the_stack_with_no_layer": 0.074}, "r2SCAN": {"vacuum_step_hafnia_less_silica_eV": -0.021, "slab_gap_eV": 3.872, "highest_filled_state_shares": {"O": 0.95, "Si": 0.0, "Hf": 0.02, "Dy": 0.01, "Ge": 0.02}, "lowest_empty_state_shares": {"O": 0.65, "Si": 0.16, "Hf": 0.02, "Dy": 0.09, "Ge": 0.09}, "threshold_shift_V": -1.572, "largest_force_left_eV_per_angstrom": 0.836, "dopants": {"Dy": {"effective_coordination_number": 4.32, "oxygen_bond_angstrom": 2.203, "share_of_its_oxygens_on_Si": 0.44, "share_of_its_oxygens_on_Hf": 0.25}, "Ge": {"effective_coordination_number": 4.15, "oxygen_bond_angstrom": 1.795, "share_of_its_oxygens_on_Si": 0.27, "share_of_its_oxygens_on_Hf": 0.47}}, "Si_O_Si_bridges": 43, "oxygens_on_one_Si": 10, "O_O_bonds": 0}, "structure_from_the_learned_potentials": {"cell_angstrom": [10.5, 10.5, 29.0], "elements": "O O O Si O O Si O O Si Si Si O O Si Si O Si O Si O Si Si Si O O Si O Si O O O Si Si O O Si O O Si O O Si O O O O O O O O O O Si O Si Si O O Si O O O O O O O O Si O O O O O O O Hf Hf Hf Hf Hf Hf O Hf O Hf O O O O Hf O Hf O O O Hf O O Hf O O O O O O Hf Hf O O O O Hf Hf O O O O O O O O O O Hf O O O O O Hf Hf Hf Hf O Hf O Hf O O O O O Hf Dy Ge O O Ge O O O Ge O O O O Ge O O Dy O O O Dy Dy", "tags": "1001000010000011101111011111001000101000010000101111001100011000011101012112222121111112122211222211221111112121212121112122212122112222121212211111111111111111111111", "positions_angstrom": [[0.243, 2.629, 10.81], [1.394, 6.51, 7.383], [8.62, 4.161, 5.125], [0.96, 7.334, 11.142], [8.257, 10.079, 8.665], [5.277, 7.773, 5.597], [3.845, 8.242, 6.165], [9.301, 0.424, 6.563], [1.545, 8.766, 11.595], [4.896, 7.31, 8.876], [1.675, 0.043, 8.751], [8.517, 4.153, 8.253], [9.757, 8.275, 7.297], [2.667, 0.768, 7.714], [7.16, 9.403, 9.846], [6.824, 1.822, 10.983], [5.545, 2.327, 11.91], [6.628, 7.547, 6.451], [4.304, 6.225, 9.85], [1.43, 1.633, 11.328], [4.031, 2.512, 9.852], [8.589, 7.791, 12.128], [4.367, 3.67, 6.168], [1.734, 9.744, 12.918], [7.998, 8.275, 10.67], [9.834, 4.49, 12.316], [9.392, 3.545, 11.092], [10.092, 7.165, 11.987], [2.022, 5.938, 6.0], [6.277, 7.185, 8.018], [5.627, 8.719, 9.687], [3.202, 4.806, 6.034], [3.911, 0.792, 6.703], [8.727, 9.536, 7.214], [6.549, 2.404, 9.484], [3.847, 7.892, 7.769], [6.531, 1.447, 15.152], [3.892, 2.138, 5.745], [4.679, 3.568, 7.757], [0.535, 7.675, 8.103], [0.061, 2.708, 6.294], [8.206, 2.454, 11.53], [7.195, 4.681, 5.796], [7.486, 8.92, 6.383], [1.434, 8.998, 8.347], [0.747, 5.16, 5.283], [6.02, 0.448, 16.42], [3.81, 9.864, 5.922], [0.367, 7.167, 9.63], [6.814, 0.176, 10.877], [8.458, 9.018, 13.123], [2.687, 2.483, 11.96], [7.202, 4.192, 7.333], [10.064, 4.243, 5.945], [10.079, 6.537, 14.679], [3.819, 6.151, 11.448], [5.148, 2.332, 8.686], [7.341, 6.294, 5.734], [0.371, 0.977, 8.55], [4.108, 2.983, 11.396], [2.042, 0.539, 10.26], [2.702, 7.331, 5.411], [9.688, 4.899, 7.396], [8.979, 2.593, 8.37], [5.714, 4.137, 5.318], [2.183, 6.264, 11.412], [4.282, 4.577, 11.841], [8.728, 4.48, 9.866], [9.943, 1.676, 7.418], [4.631, 7.248, 12.269], [5.21, 1.019, 7.699], [3.334, 9.931, 13.114], [9.852, 0.717, 23.875], [1.087, 9.256, 18.148], [9.791, 4.18, 20.111], [1.103, 3.11, 21.859], [2.855, 4.527, 22.34], [1.103, 1.865, 23.447], [8.109, 7.109, 23.45], [9.913, 5.333, 18.396], [6.355, 4.528, 22.339], [8.107, 2.709, 19.783], [6.614, 4.839, 16.258], [8.092, 7.872, 19.737], [9.71, 9.952, 16.328], [2.648, 0.292, 18.481], [4.502, 4.109, 18.285], [8.114, 8.359, 21.867], [8.132, 4.316, 14.33], [1.104, 5.638, 22.06], [9.856, 9.774, 22.353], [1.106, 8.359, 21.867], [0.991, 2.729, 19.76], [2.894, 9.487, 20.113], [9.859, 8.406, 23.829], [2.854, 8.408, 23.823], [8.104, 1.862, 23.445], [2.852, 3.16, 23.815], [4.892, 9.183, 18.013], [6.325, 5.287, 18.335], [9.853, 3.158, 23.82], [4.604, 0.389, 22.056], [8.127, 6.398, 18.237], [0.797, 9.318, 14.156], [6.179, 6.894, 19.729], [2.741, 1.746, 19.994], [4.599, 8.12, 19.75], [2.821, 5.324, 18.556], [4.606, 5.642, 22.052], [9.887, 6.886, 19.962], [6.352, 3.159, 23.811], [2.919, 6.936, 19.795], [2.852, 9.776, 22.349], [6.427, 0.219, 18.648], [2.859, 5.965, 23.868], [6.365, 4.23, 20.159], [8.106, 0.386, 22.061], [8.099, 1.261, 18.255], [2.612, 7.694, 15.99], [6.842, 0.347, 14.005], [2.854, 0.719, 23.871], [7.999, 9.258, 18.36], [1.102, 0.387, 22.062], [4.602, 3.115, 21.856], [6.354, 9.776, 22.348], [9.706, 4.498, 16.558], [6.356, 5.965, 23.867], [6.24, 9.446, 20.254], [8.11, 3.11, 21.859], [8.107, 5.638, 22.056], [9.768, 0.053, 18.372], [4.574, 2.752, 19.79], [4.603, 1.865, 23.441], [4.607, 7.112, 23.446], [9.855, 5.964, 23.872], [9.856, 4.525, 22.344], [9.908, 9.421, 20.148], [1.106, 7.11, 23.451], [1.012, 6.592, 18.031], [6.357, 8.407, 23.82], [6.375, 1.669, 20.101], [4.605, 8.364, 21.864], [6.352, 0.719, 23.869], [1.056, 8.011, 19.714], [5.307, 9.201, 13.038], [8.141, 3.872, 16.181], [0.965, 1.32, 18.168], [7.83, 6.468, 12.775], [4.145, 6.999, 15.897], [3.072, 0.064, 16.453], [9.814, 1.61, 20.008], [1.235, 4.098, 18.301], [9.19, 5.542, 13.614], [7.857, 3.818, 18.114], [4.543, 6.507, 17.576], [2.892, 4.282, 20.262], [0.898, 0.684, 12.555], [4.604, 9.848, 16.378], [7.985, 2.096, 15.642], [4.355, 5.765, 14.765], [5.894, 4.548, 14.1], [5.08, 8.528, 15.266], [4.565, 1.176, 18.473], [5.499, 2.589, 14.77], [9.284, 0.051, 14.363], [0.567, 8.062, 15.992]]}, "structure_after_r2SCAN": {"cell_angstrom": [10.5, 10.5, 29.0], "elements": "O O O Si O O Si O O Si Si Si O O Si Si O Si O Si O Si Si Si O O Si O Si O O O Si Si O O Si O O Si O O Si O O O O O O O O O O Si O Si Si O O Si O O O O O O O O Si O O O O O O O Hf Hf Hf Hf Hf Hf O Hf O Hf O O O O Hf O Hf O O O Hf O O Hf O O O O O O Hf Hf O O O O Hf Hf O O O O O O O O O O Hf O O O O O Hf Hf Hf Hf O Hf O Hf O O O O O Hf Dy Ge O O Ge O O O Ge O O O O Ge O O Dy O O O Dy Dy", "tags": "1001000010000011101111011111001000101000010000101111001100011000011101012112222121111112122211222211221111112121212121112122212122112222121212211111111111111111111111", "positions_angstrom": [[0.17, 2.551, 10.88], [1.394, 6.51, 7.383], [8.62, 4.161, 5.125], [0.728, 7.236, 11.136], [8.257, 10.079, 8.665], [5.277, 7.773, 5.597], [3.845, 8.242, 6.165], [9.301, 0.424, 6.563], [1.365, 8.619, 11.68], [4.896, 7.31, 8.876], [1.675, 0.043, 8.751], [8.517, 4.153, 8.253], [9.757, 8.275, 7.297], [2.667, 0.768, 7.714], [7.13, 9.37, 9.811], [6.728, 1.765, 10.958], [5.404, 2.243, 11.847], [6.628, 7.547, 6.451], [4.206, 6.194, 9.766], [1.3, 1.475, 11.379], [3.924, 2.308, 9.747], [8.284, 7.515, 11.96], [4.367, 3.67, 6.168], [1.29, 9.541, 13.061], [8.002, 8.193, 10.488], [9.524, 4.245, 12.488], [9.281, 3.418, 11.132], [9.861, 7.056, 11.968], [2.022, 5.938, 6.0], [6.277, 7.185, 8.018], [5.569, 8.679, 9.698], [3.202, 4.806, 6.034], [3.911, 0.792, 6.703], [8.727, 9.536, 7.214], [6.507, 2.48, 9.503], [3.847, 7.892, 7.769], [5.51, 0.98, 14.96], [3.892, 2.138, 5.745], [4.679, 3.568, 7.757], [0.535, 7.675, 8.103], [0.061, 2.708, 6.294], [8.124, 2.297, 11.514], [7.195, 4.681, 5.796], [7.486, 8.92, 6.383], [1.434, 8.998, 8.347], [0.747, 5.16, 5.283], [4.809, -0.109, 16.042], [3.81, 9.864, 5.922], [0.225, 7.163, 9.59], [6.77, 0.157, 10.77], [7.75, 8.611, 13.012], [2.61, 2.261, 11.966], [7.202, 4.192, 7.333], [10.064, 4.243, 5.945], [9.138, 6.281, 14.594], [3.558, 5.953, 11.282], [5.148, 2.332, 8.686], [7.341, 6.294, 5.734], [0.371, 0.977, 8.55], [3.951, 2.774, 11.272], [1.968, 0.428, 10.292], [2.702, 7.331, 5.411], [9.688, 4.899, 7.396], [8.979, 2.593, 8.37], [5.714, 4.137, 5.318], [1.939, 6.113, 11.25], [3.986, 4.378, 11.624], [8.716, 4.414, 9.89], [9.943, 1.676, 7.418], [4.34, 6.895, 12.283], [5.21, 1.019, 7.699], [2.851, 9.536, 13.575], [8.685, 0.063, 23.568], [-0.034, 8.706, 17.889], [8.656, 3.582, 19.827], [-0.064, 2.456, 21.552], [1.688, 3.873, 22.033], [-0.064, 1.21, 23.14], [6.941, 6.455, 23.143], [8.797, 4.789, 18.123], [5.188, 3.874, 22.033], [6.966, 2.118, 19.471], [5.549, 4.361, 16.037], [6.965, 7.332, 19.421], [8.694, 9.491, 16.084], [1.56, -0.269, 18.215], [3.385, 3.579, 17.992], [6.947, 7.704, 21.561], [7.139, 4.071, 14.038], [-0.063, 4.984, 21.753], [8.688, 9.119, 22.046], [-0.061, 7.705, 21.56], [-0.14, 2.141, 19.461], [1.742, 8.864, 19.829], [8.692, 7.752, 23.522], [1.687, 7.753, 23.516], [6.937, 1.208, 23.138], [1.685, 2.506, 23.508], [3.547, 8.743, 17.714], [5.226, 4.748, 18.118], [8.686, 2.504, 23.513], [3.436, -0.265, 21.749], [6.999, 5.876, 17.956], [0.048, 9.132, 14.013], [5.058, 6.314, 19.479], [1.611, 1.139, 19.719], [3.449, 7.528, 19.405], [1.684, 4.731, 18.275], [3.439, 4.988, 21.745], [8.782, 6.298, 19.628], [5.185, 2.505, 23.504], [1.78, 6.313, 19.534], [1.685, 9.122, 22.042], [5.239, -0.347, 18.302], [1.692, 5.311, 23.561], [5.239, 3.611, 19.843], [6.939, -0.269, 21.754], [6.93, 0.705, 17.93], [1.888, 7.646, 15.787], [6.124, -0.011, 13.82], [1.687, 0.065, 23.564], [6.846, 8.713, 18.032], [-0.065, -0.267, 21.755], [3.434, 2.461, 21.55], [5.186, 9.122, 22.042], [8.687, 4.086, 16.198], [5.189, 5.311, 23.56], [5.066, 8.852, 19.907], [6.943, 2.456, 21.552], [6.94, 4.984, 21.749], [8.618, -0.488, 18.135], [3.438, 2.184, 19.48], [3.435, 1.211, 23.134], [3.44, 6.457, 23.14], [8.688, 5.309, 23.566], [8.688, 3.871, 22.038], [8.725, 8.802, 19.844], [-0.061, 6.456, 23.144], [-0.041, 6.049, 17.686], [5.19, 7.753, 23.513], [5.231, 1.068, 19.783], [3.438, 7.71, 21.557], [5.184, 0.064, 23.562], [-0.044, 7.415, 19.419], [4.842, 8.744, 13.213], [7.115, 3.462, 15.93], [-0.16, 0.747, 17.909], [7.494, 6.124, 12.266], [3.211, 6.519, 15.71], [1.88, -0.246, 16.166], [8.659, 1.009, 19.714], [0.077, 3.537, 18.015], [8.413, 5.19, 13.508], [6.891, 3.347, 17.846], [3.461, 6.015, 17.407], [1.719, 3.646, 19.947], [0.736, 0.54, 12.563], [3.288, 9.28, 15.964], [6.921, 1.724, 15.457], [3.168, 5.226, 14.601], [4.863, 4.093, 14.002], [4.342, 7.905, 15.216], [3.434, 0.7, 18.144], [4.473, 2.079, 14.481], [8.446, -0.254, 14.192], [-0.317, 7.741, 15.797]]}, "notes_on_the_results": {"known_limit": "Where our DFT code holds a lanthanide's 4f shell in the core, it uses pslibrary's PAW files with an added f projector. That projector was set by agreement with VASP, so a repeat in VASP isn't wholly independent. "}, "run_times": ["melt and quench of 2 cells with the learned potential PET-MAD, 64 runs (166 atoms): 1,964 to 5,375 s each on 4 vCPUs (AMD EPYC, Intel Xeon).", "r²SCAN relaxation in our DFT code, 128 runs (166 atoms): 105 to 1,311 s each on 16 vCPUs (AMD EPYC, Intel Xeon).", "HSE06 single point in our DFT code, 4 runs (166 atoms): 472 to 553 s each on 16 vCPUs (AMD EPYC)."]}